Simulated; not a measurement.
{"material": "Ti on GaN(000-1)", "family": "contacts to nitride semiconductors", "design": {"semiconductor": "GaN", "face": "(000-1)", "contact": "Ti"}, "name": "Ti on GaN(000-1)", "semiconductor": "GaN", "semiconductor_face": "(000-1)", "contact": "Ti", "contact_structure": "hcp", "contact_space_group": "P6_3/mmc", "spin": "none, so any magnetic order is left out", "terminating_element": null, "segregated_element": null, "method": "Periodic cells of alternating semiconductor and contact, each with two interfaces and its own orientation of the contact, which takes the strain. The learned potential PET-MAD chose each cell's endings and arrangement. Our DFT code then relaxed all but the semiconductor's middle in r²SCAN (PAW, 480 eV). A barrier joins r²SCAN's Fermi level to the bulk's HSE06 band edges through the electrostatic potential in that middle, with spin–orbit coupling in the valence edge. It is the named face's, and the interface energy is the mean of that face's and the opposite one's. The interface energy is against the bulk semiconductor and the strained contact, whose strain energy is the learned potential's, at the chemical potentials given, which are in the middle of any range that is left free, and against the pure element for any added atoms. That with no reservoir has each cell at the potentials that favour it least, of those that the two crystals allow. A relaxation has settled once its forces are under 0.12 eV/Å and the next step promises under 0.03 eV, or once they are under 0.35 eV/Å and two steps have gained under 0.03 eV.", "check_against_measurements": {"summary": "This method failed its comparison with measurements on such contacts. Against published electron barriers of 13 contacts on GaN and AlN, it was 1.16 eV off (root mean square), though studies of n-type and p-type layers differ by more than that among themselves. Within one study, the difference between two contacts was 1.00 eV off, which is worse than the 0.42 eV of predicting none. AlGaN₂, BN, most compounds and interface energies are unchecked. That comparison came before the search was made to favour stoichiometric faces, and a rerun of most of its cases was still worse than predicting none. The calculated gaps of GaN and AlN are 3.15 and 5.61 eV, against a measured 3.43 (Liu et al., MRS Proceedings) and 6.02 (Physical Review B 82, 075208, 2010). So these values are this method's, and aren't known to be a real contact's.", "properties": {}}, "notes": ["on this polar face the barrier is rough, as the potential's slope in the semiconductor's middle is followed in a straight line to the face", "every interface is clean and at 0 K; the search lets the outer 3 to 4 Å of each crystal mix, which for a reactive metal can take up most or all of the contact, as that may be only 11 Å thick", "the search is short and can miss the lowest arrangement, and the barriers have no image lowering or band bending", "the k-mesh is shifted to leave out the zone's centre, so states at a band's very edge aren't sampled; a negative barrier means that the Fermi level lies in the band, and its size is rough", "VASP supplied the band edges' small steps from the k-mesh to the true extrema, and the spin–orbit shift", "in choosing the cells, any more or less N than a stoichiometric face has was priced at whichever end of the semiconductor's range of chemical potentials favours it least", "the search could add or remove outer atoms, so the element that meets the contact needn't be the one that usually ends this face"], "caution": "Some of these results are doubtful; see the notes after them.", "electron_barrier_eV": 0.43, "hole_barrier_eV": 2.72, "hse06_band_gap_eV": 3.15, "interface_energy_J_per_m2": -5.62, "interface_energy_with_no_reservoir_J_per_m2": -4.82, "values_are": "means over the cells", "cells_without_a_result": 0, "barrier_standard_error_eV": 0.27, "barrier_standard_error_is": "from the 0.27 eV by which such a contact's cells usually scatter", "chemical_potentials_against_the_elements_eV": {"Ga": -0.65, "N": -0.65, "Ti": 0.0}, "cells": [{"contact_face": "(0001)", "contact_strains_percent": [-5.9, -5.9], "area_angstrom2": 26.4, "formula": "Ga24N28Ti25", "electron_barrier_eV": 0.43, "hole_barrier_eV": 2.72, "interface_energy_J_per_m2": -5.62, "rough_electron_barrier_at_the_opposite_face_eV": 1.31, "k_mesh": [6, 6, 1], "largest_force_eV_per_angstrom": 0.101, "relaxation_settled": true, "thickest_mixed_layer_angstrom": 3.5, "contact_atoms": 25, "contact_atoms_over_3.6_angstrom_from_the_semiconductors": 8, "structure_from_the_learned_potential": {"lattice_angstrom": [[4.783, 2.761, 0.0], [-4.783, 2.761, 0.0], [-4.002, -0.428, 37.019]], "species": ["N", "Ti", "Ti", "Ti", "N", "N", "N", "Ti", "Ti", "Ti", "Ga", "N", "N", "N", "Ga", "Ga", "Ga", "Ga", "Ga", "N", "N", "N", "Ga", "Ga", "Ga", "N", "N", "N", "Ga", "Ga", "Ga", "N", "N", "N", "Ga", "Ga", "Ga", "N", "N", "N", "Ga", "Ga", "Ga", "N", "N", "N", "Ga", "Ga", "Ga", "N", "N", "N", "Ga", "Ga", "Ga", "Ti", "Ti", "Ti", "N", "N", "N", "Ti", "Ti", "Ti", "Ti", "Ti", "Ti", "Ti", "Ti", "Ti", "Ti", "Ti", "Ti", "Ti", "Ti", "Ti", "Ti"], "cartesian_positions_angstrom": [[-1.586, 2.755, -13.72], [-1.516, 4.491, -12.498], [-0.13, 1.818, -12.486], [-3.138, 1.952, -12.489], [0.032, 3.659, -11.453], [1.596, 0.953, -11.457], [3.156, 3.655, -11.453], [1.592, 2.753, -10.322], [-0.005, 5.514, -10.277], [-1.598, 2.756, -10.2], [0.016, 3.682, -8.138], [0.0, -0.003, -7.465], [-1.594, 2.758, -7.495], [1.594, 2.758, -7.452], [-3.199, 3.69, -8.139], [3.184, 3.662, -8.137], [-1.593, 2.761, -5.51], [0.001, -0.0, -5.495], [1.595, 2.761, -5.488], [-3.186, 3.679, -4.882], [3.19, 3.684, -4.883], [-0.003, 3.68, -4.883], [-3.188, 3.682, -2.917], [3.188, 3.682, -2.917], [0.0, 3.682, -2.917], [-1.594, 2.761, -2.277], [0.0, 0.0, -2.277], [1.594, 2.761, -2.277], [-1.594, 2.761, -0.32], [0.0, 0.0, -0.32], [1.594, 2.761, -0.32], [-3.188, 3.682, 0.32], [3.188, 3.682, 0.32], [0.0, 3.682, 0.32], [-3.188, 3.682, 2.277], [3.188, 3.682, 2.277], [0.0, 3.682, 2.277], [-1.594, 2.761, 2.917], [0.0, 0.0, 2.917], [1.594, 2.761, 2.917], [-1.594, 2.765, 4.861], [0.002, 0.004, 4.861], [1.595, 2.764, 4.861], [-3.188, 3.684, 5.517], [3.189, 3.684, 5.512], [0.0, 3.684, 5.512], [-0.0, 3.686, 7.448], [-1.594, 0.924, 7.448], [-3.188, 3.686, 7.457], [1.593, 2.768, 8.092], [-0.003, 5.524, 8.092], [-1.592, 2.763, 8.093], [1.592, 2.79, 10.041], [-1.572, 2.756, 10.041], [-0.014, 5.518, 10.041], [-0.005, 1.846, 12.136], [-3.187, 1.847, 12.139], [3.19, 1.853, 12.138], [1.594, 0.929, 12.79], [-1.598, 0.926, 13.176], [-0.006, 3.688, 13.2], [4.129, 2.391, 14.61], [-0.951, 2.391, 14.604], [1.583, 3.521, 14.607], [1.604, 0.932, 14.721], [3.139, 3.66, 17.022], [0.87, 5.021, 17.093], [0.675, 2.265, 17.076], [-1.547, 3.772, 17.094], [2.354, 2.242, 19.543], [0.071, 3.751, 19.586], [-0.092, 0.937, 19.547], [-2.367, 2.335, 19.576], [3.032, 3.603, 21.959], [0.808, 5.267, 21.987], [0.781, 2.309, 21.906], [-1.434, 3.611, 21.989]]}, "structure_relaxed_in_r2scan": {"lattice_angstrom": [[4.783, 2.761, 0.0], [-4.783, 2.761, 0.0], [-3.998, -0.456, 37.055]], "species": ["N", "Ti", "Ti", "Ti", "N", "N", "N", "Ti", "Ti", "Ti", "Ga", "N", "N", "N", "Ga", "Ga", "Ga", "Ga", "Ga", "N", "N", "N", "Ga", "Ga", "Ga", "N", "N", "N", "Ga", "Ga", "Ga", "N", "N", "N", "Ga", "Ga", "Ga", "N", "N", "N", "Ga", "Ga", "Ga", "N", "N", "N", "Ga", "Ga", "Ga", "N", "N", "N", "Ga", "Ga", "Ga", "Ti", "Ti", "Ti", "N", "N", "N", "Ti", "Ti", "Ti", "Ti", "Ti", "Ti", "Ti", "Ti", "Ti", "Ti", "Ti", "Ti", "Ti", "Ti", "Ti", "Ti"], "cartesian_positions_angstrom": [[-1.589, 2.758, -13.78], [-1.516, 4.5, -12.571], [-0.119, 1.819, -12.562], [-3.141, 1.953, -12.571], [0.02, 3.652, -11.496], [1.61, 0.946, -11.498], [3.156, 3.677, -11.496], [1.595, 2.76, -10.431], [0.002, 5.517, -10.384], [-1.595, 2.76, -10.276], [0.027, 3.69, -8.154], [-0.001, -0.002, -7.434], [-1.595, 2.759, -7.496], [1.594, 2.759, -7.422], [-3.212, 3.698, -8.154], [3.183, 3.65, -8.154], [-1.594, 2.76, -5.53], [-0.0, -0.001, -5.499], [1.594, 2.76, -5.494], [-3.184, 3.676, -4.864], [3.189, 3.687, -4.864], [-0.006, 3.678, -4.864], [-3.188, 3.682, -2.917], [3.188, 3.682, -2.917], [0.0, 3.682, -2.917], [-1.594, 2.761, -2.277], [0.0, 0.0, -2.277], [1.594, 2.761, -2.277], [-1.594, 2.761, -0.32], [0.0, 0.0, -0.32], [1.594, 2.761, -0.32], [-3.188, 3.682, 0.32], [3.188, 3.682, 0.32], [0.0, 3.682, 0.32], [-3.188, 3.682, 2.277], [3.188, 3.682, 2.277], [0.0, 3.682, 2.277], [-1.594, 2.761, 2.917], [0.0, 0.0, 2.917], [1.594, 2.761, 2.917], [-1.594, 2.763, 4.868], [0.0, 0.002, 4.868], [1.594, 2.762, 4.868], [-3.188, 3.683, 5.513], [3.188, 3.684, 5.508], [0.001, 3.684, 5.509], [0.001, 3.685, 7.462], [-1.593, 0.924, 7.459], [-3.188, 3.685, 7.466], [1.596, 2.768, 8.098], [-0.002, 5.524, 8.098], [-1.591, 2.762, 8.098], [1.606, 2.762, 10.045], [-1.602, 2.764, 10.045], [-0.0, 5.53, 10.045], [-0.011, 1.845, 12.065], [-3.187, 1.838, 12.067], [3.196, 1.853, 12.073], [1.595, 0.924, 12.785], [-1.595, 0.922, 13.155], [-0.004, 3.688, 13.169], [4.085, 2.362, 14.589], [-0.921, 2.372, 14.554], [1.582, 3.567, 14.567], [1.59, 0.93, 14.665], [3.146, 3.682, 17.082], [0.828, 5.054, 17.091], [0.716, 2.326, 17.016], [-1.556, 3.727, 17.066], [2.385, 2.274, 19.484], [0.03, 3.744, 19.538], [-0.053, 0.922, 19.516], [-2.38, 2.308, 19.62], [3.047, 3.608, 21.956], [0.817, 5.224, 21.985], [0.78, 2.297, 21.834], [-1.466, 3.596, 21.965]]}}], "notes_on_the_results": {"notes": ["in cell 1 the two interfaces together hold much more N than the semiconductor's formula gives, as the search could add and remove atoms; a real contact with less N to draw on could have another barrier", "in its cell the two crystals have mixed, so the interface isn't abrupt: the barrier there is that of the mixed layer found, and not of the contact's own crystal and face, and the interface energy includes the heat of that reaction, as far as this thin cell and short search let it go", "the search could add or remove atoms at the chemical potentials given, as if from a reservoir, and the interface energy includes what that gained; had the two crystals been their only source, with pure elements left over, the same cells would give −4.82 J/m², or less if those elements reacted in turn"]}, "run_times": ["structure search with the learned potential PET-MAD, 5 runs (74 to 180 atoms): 422 to 977 s each on 16 vCPUs (AMD EPYC).", "r²SCAN relaxation in our DFT code (77 atoms): 151 s on 16 vCPUs (AMD EPYC).", "r²SCAN single point in our DFT code (77 atoms): 420 s on 16 vCPUs (AMD EPYC)."]}